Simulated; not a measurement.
{"formula": "Rb2V3F8", "space_group": "C2/m", "property": "band gap", "method": {"name": "HSE06, without phonons or spin–orbit coupling", "program": "dft", "known_error": "In our tests on 44 magnetic insulators of 3d metals, HSE06 missed the measured gap, mostly an edge of absorption, by 0.7 eV on average, and was usually too wide."}, "notes": ["Excitations within a partly filled d shell can absorb light far below this gap.", "The remaining notes are on the crystal's structure and ground state.", "r²SCAN+U can choose the wrong magnetic order, or give one to a crystal that really has none."], "caution": "The crystal's structure or ground state is in some doubt; see the notes after the results.", "values": {"band_gap_eV": 2.98, "gap_type": "direct", "valence_top_at": "Γ", "conduction_bottom_at": "Γ", "least_direct_gap_eV": 2.98, "sizes_of_the_largest_moments_within_atomic_spheres_μB": {"V": 2.27}}, "structure": {"cell": {"a": 13.043, "b": 6.553, "c": 5.505, "beta": 108.54}, "sites": [["Rb", "4i", 0.2753, 0, 0.83], ["V", "2a", 0, 0, 0], ["V", "4h", 0, 0.2542, 0.5], ["F", "4i", 0.0844, 0, 0.4028], ["F", "4i", 0.407, 0, 0.5416], ["F", "8j", 0.0908, 0.217, 0.8835]], "relaxed_in": "r²SCAN+U (U = 1 eV on V)", "starting_structure": "a calculated one from the Alexandria database"}, "ground_state": {"method": "r²SCAN+U", "program": "dft", "energy_above_hull_meV_per_atom": 73, "band_gap_eV": 2.06, "magnetic_order": "ferrimagnetic", "kind_of_order_is_decided_in_this_method": false}, "notes_on_the_results": {"notes": ["Both edges belong to the majority spin.", "The remaining notes are on the crystal's structure and ground state.", "The magnetic order is undecided, since the lowest states are too close to rank with confidence.", "The gap depends on the order: in r²SCAN+U and on the same k-points, another state, with opposed spins and no net moment, has a gap that is 0.06 eV wider."]}, "run_times": {"this_property": ["HSE06 single point with band energies (13 atoms, 32 k-points, bands at 4 k-points, spin-polarised): 35 s on 16 vCPUs (Intel Xeon)."]}}